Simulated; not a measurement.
{"formula": "Hg2Sb3Br", "space_group": "C2/c", "property": "effective masses", "method": {"name": "r²SCAN+rVV10 without spin–orbit coupling or phonons, as the bare bands' conductivity masses, averaged over each edge's carriers at 300 K", "program": "The DFT code and BoltzTraP2 26.3.1", "known_error": "In our tests against HSE06 with spin–orbit coupling, r²SCAN's mean masses were 8% off for the electrons of 12 semiconductors and 13% off for the holes of nine, which were mostly too light."}, "notes": ["A carrier's mass is the harmonic mean over directions.", "The distance to the next band is the least at one k-point, among the states within 0.1 eV of the edge.", "Coordinates of k are in the reciprocal axes of the conventional cell.", "The remaining notes are on the crystal's structure and ground state.", "Without spin–orbit coupling, a narrow gap in r²SCAN+rVV10 of a compound of Sb, Te, Hg or Tl can be too wide as well as too narrow."], "caution": "The crystal's structure or ground state is in some doubt; see the notes after the results.", "structure": {"cell": {"a": 8.236, "b": 10.341, "c": 9.028, "beta": 102.19}, "sites": [["Hg", "8f", 0.2267, 0.1406, 0.1503], ["Sb", "4e", 0, 0.2915, 0.25], ["Sb", "8f", 0.1572, 0.4453, 0.4975], ["Br", "4e", 0, 0.8403, 0.25]], "relaxed_in": "r²SCAN+rVV10", "starting_structure": "a calculated one, made by putting other elements into a structure from the Materials Project or the Crystallography Open Database and relaxing it with the learned potential PET-OMat"}, "values": {"electron_mass_mₑ": 0.34, "electron_masses_by_direction_mₑ": {"at 5° from [101]": 0.21, "along b": 0.28, "at 11° from [10−1]": 1.4}, "electron_density_of_states_mass_mₑ": 0.66, "effective_density_of_conduction_states_at_300_K_per_cm3": 1.4e+19, "conduction_bottom_at": "near k = (0, 0.61, 0)", "distance_to_the_next_conduction_band_eV": 0.8, "hole_mass_mₑ": 0.32, "hole_masses_by_direction_mₑ": {"at 10° from a": 0.16, "along b": 0.4, "at 10° from the normal to the ab plane": 2.1}, "hole_density_of_states_mass_mₑ": 0.48, "effective_density_of_valence_states_at_300_K_per_cm3": 8.3e+18, "valence_top_at": "zone-boundary point k = (0, 1, 0)", "distance_to_the_next_valence_band_eV": 0.1}, "ground_state": {"method": "r²SCAN+rVV10", "program": "dft", "energy_above_hull_meV_per_atom": 2, "magnetic_order": "none"}, "notes_on_the_results": {"notes": ["The remaining notes are on the crystal's structure and ground state.", "Learned potentials relaxed some other structures of this formula and put them higher, and DFT didn't calculate them, so one may still be lower."]}, "run_times": {"this_property": ["r²SCAN+rVV10 single point with band energies, 6 runs (12 atoms, 63 k-points): from 8 s (bands at 44 k-points) to 31 s (bands at 286 k-points) on 16 vCPUs (AMD EPYC), summing to 2.0 min.", "r²SCAN+rVV10 single point with band energies (12 atoms, 63 k-points, bands at 1 k-point): 16 s on 4 vCPUs (Intel Xeon).", "BoltzTraP2, band interpolation and Boltzmann transport (12 atoms, 4 bands, 796 irreducible k-points): 22 s on 4 vCPUs (Intel Xeon).", "Together these used 35 vCPU-minutes."]}}